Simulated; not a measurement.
{"formula": "CePd2Al8", "space_group": "C2/m", "property": "magnetic ground state among collinear orders", "method": {"name": "r²SCAN", "program": "dft", "known_error": "On compounds of Ce, Yb and the actinides in our tests, it told rightly whether a magnet has a net moment or is an antiferromagnet in 29 of 41, and gave moments to 30 of 43 that have no magnetic order."}, "notes": ["The moments are spins alone, and a site's is that within a sphere whose radius is about 0.4 of its atom's shortest bond.", "r²SCAN leaves the 4f electron of trivalent Ce at the Fermi level, which can make an insulator a metal. A partly filled 4f shell has several states in r²SCAN, and a calculation can end in one that is up to 0.1 eV per atom above the lowest.", "r²SCAN can give a metal moments that are too large, or that the real one lacks, and can choose the wrong order.", "The moment on Ce is the spin alone, without the orbital moment, which opposes the spin and is usually larger."], "caution": "Some of these results are doubtful; see the notes after them.", "values": {"magnetic_order": "antiferromagnetic", "kind_of_order_is_decided_in_this_method": false, "net_moment_μB_per_formula_unit": 0.0, "site_moments_μB": {"Ce": [0.95, -0.95]}, "list_of_orders": [{"order": "the ground state's order (spins opposed in none of the Ce–Ce pairs at 4.42 Å, none at 6.17 Å and all at 7.98 Å)", "energy_meV_per_magnetic_atom": -0.9}, {"order": "parallel spins", "energy_meV_per_magnetic_atom": 0}, {"order": "spins opposed in none of the Ce–Ce pairs at 4.42 Å, all at 6.17 Å and none at 7.98 Å", "energy_meV_per_magnetic_atom": 0.6}, {"order": "spins opposed in none of the Ce–Ce pairs at 4.42 Å, all at 6.17 Å and all at 7.98 Å", "energy_meV_per_magnetic_atom": 1.4}, {"order": "spins opposed in all of the Ce–Ce pairs at 4.42 Å, half at 6.17 Å and half at 7.98 Å", "energy_meV_per_magnetic_atom": 7.8}]}, "structure": {"cell": {"a": 11.534, "b": 4.413, "c": 9.133, "beta": 123.21}, "sites": [["Ce", "2a", 0, 0, 0], ["Pd", "4i", 0.1916, 0, 0.7675], ["Al", "4i", 0.0693, 0, 0.4157], ["Al", "4i", 0.2934, 0, 0.3683], ["Al", "4i", 0.3407, 0, 0.1029], ["Al", "4i", 0.3768, 0, 0.7039]], "relaxed_in": "r²SCAN", "starting_structure": "a calculated one from the Open Quantum Materials Database"}, "ground_state": {"method": "r²SCAN", "program": "dft", "energy_above_hull_meV_per_atom": 0}, "notes_on_the_results": {"notes": ["By their coarse meshes of k-points, the list's energies can be several meV off.", "The magnetic order is undecided, since the lowest states are too close to rank with confidence. One of them has a net moment of 1.0 μB per formula unit, and the values are for another. Spins are parallel out to 6.17 Å, and opposed in all of the Ce–Ce pairs at 7.99 Å and in none at 8.78 Å. The spins form alternating (001) layers, 7.6 Å apart.", "This is the lowest state found from six collinear starts. The list's distances and energies, per Ce, are from rougher runs with fewer k-points, on the structure relaxed from parallel spins. With the two compared states relaxed and with the full k-points, this state lies 0.8 meV per Ce below parallel spins. The list leaves out the state without moments, which lies at +236."]}}